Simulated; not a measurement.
{"formula": "Ag2CoF6", "space_group": "P4_2/mnm", "property": "magnetocrystalline anisotropy and orbital moments", "method": {"name": "r²SCAN with spin–orbit coupling, by second variation with a local stand-in for r²SCAN's exchange–correlation kernel in the spins' response", "program": "dft", "known_error": "On 20 ferromagnetic metals in our tests, given their measured structures and orders, it had the measured easy direction for 15 and the anisotropy constant within a factor of two for 10, but another order can reverse its sign."}, "notes": ["These values belong to the calculated collinear order, which may well not be the real one, and another order would have others.", "The finest k-mesh has 1,152 points, with 141 empty bands and a smearing of 0.1 eV.", "An element's sites are numbered as they come in the structure.", "The remaining notes are on the crystal's structure and ground state.", "r²SCAN+U can choose the wrong magnetic order, or give one to a crystal that really has none."], "caution": "The crystal's structure or ground state is in some doubt; see the notes after the results.", "values": {"anisotropy_constant_MJ_per_m3": null}, "structure": {"cell": {"a": 4.931, "c": 10.278}, "sites": [["Ag", "4e", 0, 0, 0.3369], ["Co", "2a", 0, 0, 0], ["F", "4f", 0.2638, 0.2638, 0], ["F", "8j", 0.3114, 0.3114, 0.3574]], "relaxed_in": "r²SCAN+U (U = 2.3 eV on Co)", "starting_structure": "a guess, made by putting other elements into another crystal's structure, and relaxing or resizing it with learned potentials"}, "ground_state": {"method": "r²SCAN+U", "program": "dft", "energy_above_hull_meV_per_atom": 24, "magnetic_order": "ferrimagnetic", "kind_of_order_is_decided_in_this_method": false}, "notes_on_the_results": {"notes": ["None of the figures below is given as a value, since it is an oxide or a halide that comes out as a metal, which is often false and then spoils the anisotropy.", "Spin–orbit coupling is added to the collinear state by second variation. In r²SCAN the spin moments within atomic spheres are Ag −0.25, Co 2.94, F1 0.13 μB. This calculation leaves out the U, so its moments and gap differ from the ground state's. The net spin moment gives μ₀M = 0.28 T. The magnetic atoms are taken to be those of Ag and Co.", "The spins come out lying in the plane at right angles to c. Along c they cost 0.202 meV per magnetic atom more, so K = −0.78 MJ/m³, to within about 0.02 from the k-points and their smearing.", "Orbital moments within atomic spheres, in second variation, with the spins along c and then along a, and positive where parallel to the atom's spin: Ag 0.085 and 0.057; Co 0.060 and 0.062; F1 0.003 and 0.001; F2 0.005 and 0.003 μB.", "In the calculated order, spins are parallel out to 3.35 Å, and opposed in all of the Ag–Co pairs at 3.46 Å and in all at 3.87 Å. The real crystal's pattern can be another.", "The remaining notes are on the crystal's structure and ground state.", "Learned potentials relaxed some other structures of this formula and put them higher, and DFT didn't calculate them, so one may still be lower.", "The magnetic order is undecided, since the lowest states are too close to rank with confidence.", "The crystal comes out as a metal with its U, which suits insulators: a U favours moments, and an order of charges or orbitals that would open a gap can be missed."]}, "run_times": {"this_property": ["r²SCAN single point with force-theorem magnetic anisotropy, 2 runs (18 atoms, 144 k-points, spin-polarised): 48 s and 1.7 min (1,152-point k-mesh for the non-self-consistent bands) on 16 vCPUs (AMD EPYC).", "pymatgen, Ewald sums of magnetic dipoles: 1 s on 4 vCPUs (AMD EPYC).", "Together these used 40 vCPU-minutes."]}}